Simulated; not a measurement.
{"formula": "YCoBN", "space_group": "P4/nmm", "property": "relaxed structure and formation energy", "method": {"name": "r²SCAN", "program": "dft", "known_error": "On compounds other than oxides and halides in our tests, it missed measured formation enthalpies by 0.06 eV per atom and volumes by 1.6% on average. Its competing phases and elements may have used one too. Put on one zero, their energies agreed within 0.13 meV per atom in nine of ten, but about one magnetic run in fifty ended in another state."}, "notes": ["A learned potential took the relaxation's first steps, and DFT finished it. No distortion of lower symmetry was looked for, except any that an order of spins or orbitals brings, so the crystal may be unstable against one.", "The hull is built from a list of measured and predicted phases of these elements, in the same method. Most of those were relaxed by a learned potential and then loosely by DFT, which in a few left the potential's cell as it was.", "In our tests the cohesive energies of 22 transition metals missed by 0.4 eV per atom on average, and a compound carries its elements' errors in proportion.", "The states at the Fermi level are averaged over about 0.1 eV.", "Our list of phases has no other structure of this formula, so none was compared."], "structure": {"origin_choice": 2, "cell": {"a": 3.465, "c": 7.458}, "sites": [["Y", "2c", 0.25, 0.25, 0.3314], ["Co", "2a", 0.75, 0.25, 0], ["B", "2c", 0.25, 0.25, 0.8519], ["N", "2c", 0.25, 0.25, 0.6482]], "relaxed_in": "r²SCAN", "before_relaxation": {"source": "a calculated one, made by putting other elements into a structure from the Materials Project or the Crystallography Open Database and relaxing it with the learned potential PET-OMat", "space_group": "P4/nmm", "origin_choice": 2, "cell": {"a": 3.491, "c": 7.432}, "sites": [["Y", "2c", 0.25, 0.25, 0.3305], ["Co", "2a", 0.75, 0.25, 0], ["B", "2c", 0.25, 0.25, 0.8521], ["N", "2c", 0.25, 0.25, 0.6478]]}}, "values": {"formation_energy_eV_per_atom": -1.149, "energy_above_hull_meV_per_atom": 0, "cohesive_energy_eV_per_atom": 6.11, "band_gap_eV": 0.0, "states_at_fermi_level_per_eV_per_atom": 0.23, "unenhanced_sommerfeld_coefficient_mJ_per_K2_per_mol_of_atoms": 0.53, "density_g_per_cm3": 6.4, "volume_Å3_per_atom": 11.19, "magnetic_order": "none", "dimensions_of_bonding": 3, "is_polar": false, "nearest_neighbours_Å": {"B–N": 1.52, "Co–B": 2.05, "Y–N": 2.36}, "neighbours": {"Y": "5 N (1 at 2.36 and 4 at 2.46 Å), 4 B at 2.81 Å, 4 Co at 3.02 Å and 8 Y (4 at 3.47 and 4 at 3.51 Å) [1 more B at 3.58 Å]", "Co": "4 B at 2.05 Å, 4 Co at 2.45 Å and 4 Y at 3.02 Å [CoB₄ tetrahedron, angles 107 to 115°]", "B": "1 N at 1.52 Å and 4 Co at 2.05 Å", "N": "1 B at 1.52 Å and 5 Y (1 at 2.36 and 4 at 2.46 Å)"}, "lowest_mixture_of_other_formulas": [{"formula": "Y3Co2B2N3", "space_group": "I4/mmm", "share_of_atoms": 0.833, "formation_energy_eV_per_atom": -1.314, "structure_is_from": "Alexandria"}, {"formula": "CoB", "space_group": "Pnma", "share_of_atoms": 0.167, "formation_energy_eV_per_atom": -0.287, "structure_is_from": "the Materials Project"}], "energy_above_that_mixture_meV_per_atom": -6}, "notes_on_the_results": {"notes": ["Through its 5 N, Y shares edges with 8 Y, and corners with 4 Y (Y–N–Y 173°). That count leaves out Co and B.", "The formation energy is relative to hcp Y (ferromagnetic in r²SCAN, unlike the real metal; the moments lower that metal by about 40 meV per Y atom), ferromagnetic fcc Co (lower in r²SCAN than its usual form), α-rhombohedral B and N₂ molecules.", "The relaxed crystal is itself among the listed phases, one from OQMD.", "No lower state came from starting with parallel or opposed spins. The relaxation ended with a net 0.05 μB in its cell of 8 atoms, which counts as only a trace, so the final run had no spin.", "It has no gap, as the valence and conduction bands overlap, by at least 0.62 eV."]}, "run_times": {"relaxation_and_ground_state": ["r²SCAN single point, 11 runs: from 6 s (8 atoms, 392 k-points, light settings) to 37 s (16 atoms, 196 k-points, spin-polarised, light settings) on 4 vCPUs (AMD EPYC), summing to 2.6 min.", "r²SCAN single point, 2 runs (16 atoms, spin-polarised, light settings): 13 s (192 k-points) and 20 s (250 k-points) on 16 vCPUs (AMD EPYC).", "r²SCAN relaxation, 2 runs (8 atoms, 432 k-points, spin-polarised, 6 steps): 13 s each on 16 vCPUs (AMD EPYC).", "r²SCAN single point with band energies, 3 runs (8 atoms, 486 k-points): from 8 s (bands at 6 k-points) to 16 s (bands at 228 k-points) on 4 vCPUs (AMD EPYC), summing to 34 s.", "r²SCAN single point with band energies (8 atoms, 486 k-points, bands at 734 k-points): 11 s on 16 vCPUs (AMD EPYC).", "Together these used 31 vCPU-minutes."]}}